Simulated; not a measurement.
{"series": "Si3H8* → SiH3SiHSiH3* + H* on IrSi(011)", "what_changes": "the layer that covers the face", "about": "These values are gathered from the members' own records, and the series may have further members that aren't given here. A pair of members is compared in the methods that have both. The methods disagree on it if two put it in opposite orders, each by more than any stated margin, and it's otherwise too close to tell if one is within that margin. Signs are counted likewise. A percentage is null where the mean size is within the margin. Agreement between methods doesn't show that they're right.", "quantities": [{"quantity": "the top above the free molecule, in eV", "methods_and_checks": ["Plane-wave PAW DFT. rev-vdW-DF2 made the structures and vibrations, from starts that learned potentials proposed, and r²SCAN+rVV10, optB88-vdW and RPBE are single points on those structures. optB88-vdW is close kin to rev-vdW-DF2, so their agreement shows little. RPBE has no dispersion, so it binds large fragments too weakly, to the slab and to each other. A star marks what is adsorbed. Energies are electronic, with no zero-point energy unless they say so. PET-MAD ran with D3 dispersion. A covered cell keeps its whole layer, and no barrier to getting through that is counted. Against 15 barriers of small molecules on Ru, Rh, Ir and NiAl, derived from measurements (three are those of functionals that match molecular beams, one of them RPBE), the mean absolute error was 0.41 eV (46% of the mean size) in rev-vdW-DF2, 0.50 (55%) in r²SCAN+rVV10, 0.35 (39%) in optB88-vdW and 0.16 (18%) in RPBE. On average rev-vdW-DF2 put the 7 from the gas 0.56 eV (77%) too low, the 5 splittings on the surface 0.29 eV (31%) too low and the 3 recombinations 0.28 eV (22%) too high. In rev-vdW-DF2, 29 differences between them of over 0.2 eV (0.87 on average) were 58% off, and 86% had the right sign. So rev-vdW-DF2 missed our pass mark (0.2 eV and 25%, with differences under 50% off and 85% right in sign). RPBE met it. Trends between faces are barely tested. No measured case had a halogen, a precursor or a large ligand, or was on Mo or a silicide. That check is of clean faces. Among spectators only two values were checked, water's binding among O on Ru and CO's barrier to burning among O on Rh (with 0.44 of a layer, against the measured 0.5), and the mean absolute error was 0.18 eV (20% of the mean size) in rev-vdW-DF2, 0.33 (37%) in r²SCAN+rVV10, 0.18 (21%) in optB88-vdW and 0.27 (30%) in RPBE. These are too few for a pass."], "members": [{"member": "none", "note": "In DFT a rough band between a minimum of the reactants and one of the products showed no saddle above both, so the top is the highest minimum on it.", "rev-vdW-DF2": -0.61, "r²SCAN+rVV10": -0.71, "optB88-vdW": -0.64, "RPBE": 0.38}, {"member": "CH2CHCH2*, 4 in the cell, or 2.5 a nm²", "note": "Its own record lists doubts. ", "rev-vdW-DF2": 0.39, "r²SCAN+rVV10": 0.35, "optB88-vdW": 0.46, "RPBE": 2.01}, {"member": "PF3*, 7 in the cell, or 4.4 a nm²", "note": "Its own record lists doubts.", "rev-vdW-DF2": 0.8, "r²SCAN+rVV10": 0.5, "optB88-vdW": 0.74, "RPBE": 2.62}, {"member": "F*, 8 in the cell, or 5.1 a nm²", "note": "The saddle's mode hardly changes the reacting Si–H distance, so it's mainly another motion, such as a turn, a slide or an approach to the slab. Its own record lists doubts.", "rev-vdW-DF2": -0.88, "r²SCAN+rVV10": -0.98, "optB88-vdW": -0.95, "RPBE": 0.42}, {"member": "Si*, 12 in the cell, or 7.6 a nm²", "note": "Its own record lists doubts.", "rev-vdW-DF2": -0.49, "r²SCAN+rVV10": -0.5, "optB88-vdW": -0.52, "RPBE": 0.58}, {"member": "Cl*, 14 in the cell, or 8.9 a nm²", "note": "Its own record lists doubts.", "rev-vdW-DF2": 0.24, "r²SCAN+rVV10": 0.27, "optB88-vdW": 0.22, "RPBE": 2.21}], "agreement": {"margin": 0.05, "all methods but RPBE": {"on_each_member's_sign": {"agree": 6, "disagree": 0}, "on_each_pair's_order": {"agree": 15, "disagree": 0}}, "all methods": {"on_each_member's_sign": {"agree": 3, "disagree": 3}, "on_each_pair's_order": {"agree": 13, "disagree": 1, "too_close_to_tell": 1}}, "r²SCAN+rVV10 against rev-vdW-DF2": {"on_each_member's_sign": {"agree": 6, "disagree": 0}, "on_each_pair's_order": {"agree": 15, "disagree": 0}, "mean_difference": -0.0867, "mean_absolute_difference_as_percent_of_the_mean_size": 17.0, "mean_absolute_difference_in_changes_between_members_as_percent_of_their_mean_size": 16.3}, "optB88-vdW against rev-vdW-DF2": {"on_each_member's_sign": {"agree": 6, "disagree": 0}, "on_each_pair's_order": {"agree": 15, "disagree": 0}, "mean_difference": -0.0233, "mean_absolute_difference_as_percent_of_the_mean_size": 8.2, "mean_absolute_difference_in_changes_between_members_as_percent_of_their_mean_size": 6.8}, "RPBE against rev-vdW-DF2": {"on_each_member's_sign": {"agree": 3, "disagree": 3}, "on_each_pair's_order": {"agree": 13, "disagree": 1, "too_close_to_tell": 1}, "mean_difference": 1.46, "mean_absolute_difference_as_percent_of_the_mean_size": 257.2, "mean_absolute_difference_in_changes_between_members_as_percent_of_their_mean_size": 61.6}}}]}